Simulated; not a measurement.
{"formula": "Ni4Ge3Te", "space_group": "Pmm2", "property": "orbital make-up of the electronic states", "method": {"name": "r²SCAN, with Löwdin's projections of the states", "program": "our DFT code", "known_error": "In our tests on 61 crystals, our DFT code and VASP agreed within 0.05 eV on a centre and 1 point on a share nine times in ten, but another choice of orbitals often changes a share by 10 to 60% of itself, and typically moves a centre by 0.1 eV, or by 0.3 for an early metal's d and 0.7 for a metal's p."}, "notes": ["Our DFT code projects the states on free atoms' orbitals, made orthogonal by Löwdin's method, and our own script averages over energy, so counts and shares are approximate.", "A shell's centre is the mean energy of the middle 80% of its filled states, over all its element's atoms, and its marks are the means around their 10% and 90% points. Its count includes its share of the bonds, so a formally empty shell has one too.", "Energies are from the Fermi level, and states are counted down to −12 eV, or −17 for Ge 4s, Ge 4p, Te 5s and Te 5p. A shell may have gaps between its marks, so its centre is a mean and needn't be a level. Weight in a distant band can pull a mark far out, and the centre too.", "Densities of states are of both spins, and are converged to about 5%, except beside narrow peaks and in dips. Those at the Fermi level are averaged over about 0.1 eV, so beside a steep edge they take in its tail.", "The rest of the states lies in shells that aren't named, such as most elements' outer s, or in no orbital, as between the atoms. Most metals' empty p shells aren't projected on, so their neighbours' counts and shares take in part of that weight.", "These states are calculated without spin–orbit coupling, which would split Te 5p."], "values": {"filled_shells": {"Ni 3d": {"electrons_per_atom": 8.9, "centre_eV": -2.36, "lower_mark_eV": -4.0, "upper_mark_eV": -1.1}, "Ge 4s": {"electrons_per_atom": 1.6, "centre_eV": -8.89, "lower_mark_eV": -10.9, "upper_mark_eV": -4.2}, "Ge 4p": {"electrons_per_atom": 2.8, "centre_eV": -3.71, "lower_mark_eV": -7.6, "upper_mark_eV": -1.0}, "Te 5s": {"electrons_per_atom": 1.8, "centre_eV": -12.78, "lower_mark_eV": -14.0, "upper_mark_eV": -6.4}, "Te 5p": {"electrons_per_atom": 4.1, "centre_eV": -4.94, "lower_mark_eV": -7.7, "upper_mark_eV": -1.5}}, "states_at_the_fermi_level_per_eV_per_atom": 0.62, "mean_states_per_eV_per_atom_in_ranges_from_the_fermi_level": {"−1.5 to 0 eV": 0.73, "−0.3 to 0 eV": 0.53, "0 to 0.3 eV": 0.48, "0 to 1.5 eV": 0.4}, "shares_at_the_fermi_level_percent": {"Ni 3d": 58, "Ge 4p": 24, "Te 5p": 8, "Ge 4s": 5, "Te 5s": 1, "the rest": 4}, "states_at_the_fermi_level_per_eV_per_atom_of_its_element": {"Ni 3d": 0.72, "Ge 4s": 0.075, "Ge 4p": 0.4, "Te 5s": 0.055, "Te 5p": 0.42}}, "structure": {"cell": {"a": 3.712, "b": 4.965, "c": 6.409}, "sites": [["Ni", "2g", 0, 0.2419, 0], ["Ni", "2h", 0.5, 0.2493, 0.4805], ["Ge", "1a", 0, 0, 0.6457], ["Ge", "1b", 0, 0.5, 0.3238], ["Ge", "1c", 0.5, 0, 0.1627], ["Te", "1d", 0.5, 0.5, 0.8246]], "relaxed_in": "r²SCAN", "starting_structure": "a calculated one from the Open Quantum Materials Database"}, "ground_state": {"method": "r²SCAN", "program": "our DFT code", "energy_above_hull_meV_per_atom": 66, "magnetic_order": "none"}, "notes_on_the_results": {"notes": ["Within 1.5 eV of the Fermi level the density of states, per eV and atom and averaged over about 0.1 eV, is highest (2.08) at the lower end of that range. Within 1.5 eV of the Fermi level it is lowest (0.33) at +0.45 eV.", "The remaining notes are on the crystal's structure and ground state.", "The crystal's relaxation began in space group Pm with 8 atoms in the primitive cell, and ended within 0.03 Å of the higher symmetry of space group Pmm2."]}, "run_times": {"this_property": ["Our DFT code, r²SCAN single point with density of states (8 atoms, 420 k-points, 2,340-point k-mesh for the density of states): 58 s on 16 vCPUs (AMD EPYC)."]}}